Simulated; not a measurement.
{"formula": "V2H", "space_group": "I4_1/amd", "property": "plasma frequency and Fermi velocity", "method": {"name": "r²SCAN", "program": "The DFT code and BoltzTraP2 26.3.1", "known_error": "In our tests on 28 metals, its plasma frequencies missed the measured ones by 13% in the median and were mostly too high, most of all in the magnets Fe and FeSn, at 1.7 and 2.6 times the measured."}, "notes": ["BoltzTraP2 interpolated the bands from 405 irreducible k-points. The sums over the Fermi surface are at 300 K, without spin–orbit coupling. The plasma frequency is Drude's, unscreened. All electrons are taken to have one mean free path λ, which isn't calculated. Correlations that make electrons heavier are left out.", "The remaining notes are on the crystal's structure and ground state.", "A real form can lie above another if it is made at high pressure or temperature. DFT can also misrank two forms, as r²SCAN puts rutile above anatase, and hcp Co above bcc."], "caution": "The crystal's structure or ground state is in some doubt; see the notes after the results.", "structure": {"origin_choice": 2, "cell": {"a": 5.855, "c": 6.645}, "sites": [["V", "16h", 0, 0.0019, 0.7318], ["H", "8c", 0, 0, 0]], "relaxed_in": "r²SCAN", "starting_structure": "a calculated one from the Materials Project"}, "values": {"plasma_frequency_eV": 5.11, "rms_fermi_velocity_1e5_m_per_s": 3.67, "resistivity_times_mean_free_path_1e-16_ohm_m2": 7.77, "lowest_plasma_frequency_eV": 4.39, "highest_plasma_frequency_eV": 5.44, "resistivity_times_mean_free_path_along_best_axis_1e-16_ohm_m2": 6.97, "resistivity_times_mean_free_path_along_worst_axis_1e-16_ohm_m2": 10.1}, "ground_state": {"method": "r²SCAN", "program": "dft", "energy_above_hull_meV_per_atom": 9, "magnetic_order": "none"}, "notes_on_the_results": {"notes": ["The plasma frequency is 5.44 eV in the ab plane and 4.39 along c, with a root mean square of 5.11. On their own k-mesh, these sums have 0.70 states per eV and atom at the Fermi level.", "The resistivity times λ is 6.97 × 10⁻¹⁶ Ω m² in the ab plane and 10.1 along c, with a harmonic mean of 7.77.", "The remaining notes are on the crystal's structure and ground state.", "The crystal lies 9 meV per atom above another structure of this formula, one built by analogy with a form of Ta₂H, in space group C222."]}, "run_times": {"this_property": ["r²SCAN single point with band energies (12 atoms, 384 k-points, bands at 75 k-points): 10 s on 4 vCPUs (AMD EPYC).", "r²SCAN single point with band energies, 4 runs (12 atoms, 384 k-points): from 9 s (bands at 320 k-points) to 15 s (bands at 405 k-points) on 16 vCPUs (AMD EPYC), summing to 44 s.", "BoltzTraP2, band interpolation and Boltzmann transport, 3 runs (12 atoms, 11 bands): from 7 s (75 irreducible k-points) to 9 s (405 irreducible k-points) on 4 vCPUs (Intel Xeon), summing to 24 s.", "Together these used 14 vCPU-minutes."]}}